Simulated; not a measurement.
{"formula": "CsYCdSe3", "space_group": "Cmcm", "property": "relaxed structure and ground state", "method": {"name": "PBE", "program": "VASP 6.6.1", "in_general": "The crystal is relaxed with density functional theory in VASP, a plane-wave PAW code, using PBE, a GGA functional, with spin. DFT starts from a learned potential's guess (PET-MAD or PET-OMat) where that lies near the starting structure, and from the starting structure too where the guess goes far. A few collinear magnetic orders are tried wherever a moment survives, and the relaxation keeps the starting symmetry unless such an order lowers it. All this is at 0 K, for perfectly ordered crystals, without zero-point energy, spin–orbit coupling, a Hubbard U or long-range dispersion forces. VASP gives the energies, forces and stresses, and our own optimiser moves the atoms and the cell, with the stress corrected for the finite cutoff."}, "structure": {"cell": {"a": 4.303, "b": 16.362, "c": 11.199}, "sites": [["Cs", "4c", 0, 0.2556, 0.25], ["Y", "4a", 0, 0, 0], ["Cd", "4c", 0, 0.539, 0.25], ["Se", "4c", 0, 0.9395, 0.25], ["Se", "8f", 0, 0.3834, 0.5456]], "relaxed_in": "PBE", "starting_structure": "a measured one from the Crystallography Open Database", "before_relaxation": {"space_group": "Cmcm", "cell": {"a": 4.239, "b": 15.819, "c": 11.064}, "sites": [["Cs", "4c", 0, 0.2576, 0.25], ["Y", "4a", 0, 0, 0], ["Cd", "4c", 0, 0.5423, 0.25], ["Se", "4c", 0, 0.9408, 0.25], ["Se", "8f", 0, 0.3796, 0.5451]]}}, "values": {"volume_Å3_per_atom": 32.85, "density_g_per_cm3": 4.81, "formation_energy_eV_per_atom": -1.385, "band_gap_eV": 2.09, "least_direct_gap_eV": 2.09, "magnetic_order": "none"}, "measured": ["Measured at 153 K: a = 4.239 Å, b = 15.819 Å and c = 11.064 Å (Mitchell et al., Inorganic Chemistry, 2003; COD 4313788). The relaxed volume is 6.3% larger. In the measured cell, the relaxed fractional coordinates put every atom within 0.06 Å of its measured place."], "notes_on_the_results": {"notes": ["Relaxed CsYCdSe₃: space group Cmcm, 12 atoms in the primitive cell, 32.85 Å³ per atom, 4.81 g/cm³", "Neighbours: Cs has 8 Se (2 at 3.70, 4 at 3.88 and 2 at 3.92 Å). Y has 6 Se (4 at 2.92 and 2 at 2.97 Å) [YSe₆ octahedron, angles 85 to 95°]. Cd has 4 Se (2 at 2.62 and 2 at 2.70 Å) [CdSe₄ tetrahedron, angles 106 to 122°]. Se1 has 2 Cd at 2.70 Å (106° apart), 2 Y at 2.97 Å and 2 Cs at 3.70 Å. Se2 has 1 Cd at 2.62 Å, 2 Y at 2.92 Å and 3 Cs (2 at 3.88 and 1 at 3.92 Å). The shortest Y–Cd distance is 3.59 Å.", "Formation energy: −1.385 eV per atom, from bcc Cs (space group Im-3m), hcp Y (space group P6_3/mmc), hcp Cd (space group P6_3/mmc) and trigonal Se (space group P3_121).", "Magnetism: no moments survive from a start with parallel spins.", "Band gap (PBE): 2.09 eV, direct, at Γ."]}, "run_times": {"this_calculation": ["VASP, PBE single point, 2 runs (12 atoms): 50 s (20 k-points, spin-polarised, light settings) and 2.6 min (81 k-points) on 16 vCPUs.", "The learned potential PET-OMat, finite-difference Hessian to precondition DFT's relaxation (12 atoms): 14 s on 4 vCPUs (Intel Xeon).", "VASP, PBE relaxation (12 atoms, 20 k-points, 3 steps): 85 s on 16 vCPUs (Intel Xeon).", "VASP, PBE single point with band energies (12 atoms, 24 k-points, bands at 53 k-points): 4.5 min on 16 vCPUs (AMD EPYC).", "Together these used 2.5 vCPU-hours."]}}